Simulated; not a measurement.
{"material": "amorphous Bi₆₃Zr₂₀Ta₁₇ oxide", "family": "optical oxide films and glasses", "design": {"base": "Bi", "second": "Zr", "second_percent": 20, "third": "Ta", "third_percent": 17, "fourth": null, "fourth_percent": 0}, "nominal_atomic_percent": {"Bi": 22.74, "O": 63.9, "Ta": 6.14, "Zr": 7.22}, "method": "One cell of this glass, which learned potentials quenched from the melt and DFT then relaxed. One cell's values scatter about the glass's. Springs kept the hot anions from pairing. So fast a quench leaves more disorder than a real glass has, and the composition may really crystallise or unmix. VASP then calculated the cells in r²SCAN+rVV10 at one k-point, without spin. A cell counts as relaxed if no force is over 0.15 eV/Å. A learned potential proposes how the ions follow a strain or a field, and directions in which it slides are pinned. That can leave one cell's modulus a fifth too high. The moduli are Voigt's averages, an upper bound. Neighbours are counted within 1.32 times the cation's usual distance to its three nearest anions, and their means are over the cations. The mean bond length averages each kind of bond's median. The formation energy is from the elements' crystals and molecules, whose runs had their own cutoff and k-meshes, with no correction. The electrons' responses are plain r²SCAN's. The spectrum is of independent electrons on a finer mesh, with the empty bands raised by HSE06's shift. Tauc's line is fitted where α is 30,000 to 200,000 per cm, and no gap is given where it ends well below the cells' lowest transitions. The index is at 633 nm, from ε∞ in a finite field, with that spectrum's dispersion.", "check_against_measurements": {"summary": "Against measurements on dense films and bulk glasses of oxides and oxynitrides, this method's mean error, and its root-mean-square error in a change, were: density 1% low and 5% (45 cases); Young's modulus 18% low and 21% (29 cases); index 1% high and 3% (34 cases); dielectric constant κ 3% low and 37% (76 cases); Tauc gap 13% low and 23% (31 cases, and 1 with no value). Over amorphous materials of all sorts, they were 1% high and 2% for 50 bond lengths, and 1% high and 13% for 53 coordination numbers. No formation energy or thermal conductivity was compared.", "properties": {"density": {"bar": "met", "least_change_taken_as_resolved": "12%"}, "Young's modulus": {"bar": "missed, with an error in a change of 21% (23% among films), against a bar of 11% and 64% for predicting no change", "least_change_taken_as_resolved": "26%"}, "refractive index": {"bar": "missed, with an error in a change of 4.1% among films, against a bar of 3.5% and 19% for predicting no change", "least_change_taken_as_resolved": "7%"}, "dielectric constant κ": {"bar": "missed, with an error in a change of 37% (45% among films), against a bar of 15% and 90% for predicting no change", "least_change_taken_as_resolved": "57%"}, "Tauc gap": {"bar": "missed, with an error in a change of 23%, against a bar of 9% and 39% for predicting no change", "least_change_taken_as_resolved": "26%"}, "mean bond length": {"bar": "missed, with an error in a change of 2.7% among films, against a bar of 2% and 22% for predicting no change", "least_change_taken_as_resolved": "4%"}, "mean coordination number": {"bar": "missed, with an error in a change of 13% (15% among films), against a bar of 10% and 69% for predicting no change", "least_change_taken_as_resolved": "17%"}}}, "atoms_in_the_cell": {"Bi": 22, "O": 62, "Ta": 6, "Zr": 7}, "density_g_per_cm3": 8.334, "youngs_modulus_gpa": 79.378, "mean_coordination": 5.629, "mean_bond_length_angstrom": 2.2, "formation_energy_ev_per_atom": -2.227, "bulk_modulus_gpa": 65.198, "shear_modulus_gpa": 30.599, "hse06_gap_between_levels_at_gamma_ev": 3.519, "failures": ["It gave no response to a field. Its Born charges missed their sum rule by over 0.1 e an atom, as a stalled run's can, and it is left out."], "structure_from_the_learned_potential": {"cubic_cell_side_angstrom": 11.391, "positions_angstrom": {"Bi": [[11.087, 5.819, 6.544], [2.108, 8.02, 8.162], [6.788, 5.514, 6.142], [3.021, 6.751, 0.538], [3.041, 11.27, 3.604], [1.644, 10.688, 0.015], [7.361, 6.567, 0.601], [2.322, 3.839, 8.939], [10.492, 0.823, 8.499], [10.143, 0.156, 2.889], [6.553, 11.181, 3.568], [0.62, 2.401, 5.184], [4.429, 2.375, 5.511], [10.881, 6.025, 10.754], [5.223, 7.681, 3.225], [0.326, 9.575, 5.571], [5.92, 9.597, 9.659], [3.58, 2.37, 0.602], [5.978, 1.525, 8.533], [5.108, 9.174, 6.486], [7.722, 1.507, 0.244], [8.695, 3.959, 9.227]], "O": [[10.67, 7.989, 3.938], [7.083, 6.595, 8.048], [2.276, 8.647, 1.084], [8.925, 5.834, 3.316], [7.923, 3.457, 1.942], [3.083, 0.549, 1.529], [3.194, 7.356, 6.412], [7.921, 1.006, 4.856], [8.748, 10.611, 0.813], [6.036, 5.544, 1.902], [0.522, 0.633, 4.016], [5.674, 7.373, 10.957], [1.702, 9.171, 3.925], [9.638, 9.543, 7.399], [11.114, 10.017, 10.331], [6.316, 3.602, 4.267], [10.503, 7.776, 1.026], [8.721, 8.421, 10.177], [8.643, 9.724, 4.543], [9.654, 2.379, 10.618], [1.106, 1.06, 7.848], [7.848, 0.833, 7.678], [3.971, 5.196, 4.492], [4.908, 1.114, 3.784], [6.282, 10.702, 5.604], [0.252, 4.068, 10.132], [6.364, 7.625, 4.993], [10.393, 1.985, 1.782], [10.165, 6.44, 8.48], [4.816, 10.73, 8.131], [3.921, 5.18, 9.78], [1.607, 5.598, 7.747], [10.013, 2.811, 7.8], [1.476, 6.645, 10.568], [1.665, 3.405, 1.216], [5.782, 2.202, 1.243], [4.759, 9.753, 3.525], [6.787, 5.248, 10.233], [9.638, 3.321, 4.798], [6.338, 0.314, 10.252], [0.444, 7.753, 6.657], [7.539, 3.707, 7.262], [7.149, 2.689, 9.922], [2.959, 3.636, 6.855], [1.514, 5.341, 5.061], [0.344, 3.698, 3.471], [2.654, 2.595, 4.289], [2.062, 9.866, 6.96], [10.028, 0.629, 6.344], [4.621, 7.916, 8.713], [4.031, 3.791, 2.189], [2.573, 10.316, 9.494], [3.401, 0.6, 6.184], [4.936, 5.426, 7.311], [3.542, 1.625, 8.988], [1.745, 6.288, 2.292], [7.046, 9.285, 7.712], [11.266, 10.099, 1.739], [8.86, 7.058, 6.061], [0.926, 1.404, 10.878], [10.558, 4.572, 1.069], [7.17, 8.045, 2.445]], "Ta": [[2.794, 0.179, 8.017], [5.448, 6.175, 9.222], [3.112, 5.492, 6.126], [11.363, 2.817, 0.266], [6.064, 3.725, 2.459], [9.847, 9.323, 0.076]], "Zr": [[8.279, 10.674, 6.332], [9.688, 4.081, 2.856], [8.774, 7.875, 8.064], [0.709, 8.185, 2.491], [8.648, 7.707, 4.116], [8.664, 2.316, 6.176], [2.211, 4.426, 3.159]]}}, "structure_relaxed_by_dft": {"cubic_cell_side_angstrom": 11.337, "positions_angstrom": {"Bi": [[11.023, 5.774, 6.488], [2.067, 7.962, 8.15], [6.741, 5.499, 6.104], [3.008, 6.686, 0.493], [2.982, 11.229, 3.628], [1.633, 10.639, 0.066], [7.325, 6.533, 0.635], [2.277, 3.723, 8.849], [10.452, 0.875, 8.477], [10.054, 0.165, 2.912], [6.51, 11.099, 3.528], [0.633, 2.393, 5.193], [4.437, 2.358, 5.484], [10.802, 6.036, 10.675], [5.149, 7.6, 3.219], [0.257, 9.548, 5.546], [5.84, 9.52, 9.641], [3.613, 2.328, 0.557], [5.951, 1.49, 8.483], [5.073, 9.151, 6.416], [7.702, 1.486, 0.249], [8.641, 3.953, 9.17]], "O": [[10.624, 7.942, 3.941], [7.027, 6.545, 8.037], [2.316, 8.614, 1.11], [8.885, 5.834, 3.251], [7.893, 3.459, 1.884], [3.1, 0.486, 1.486], [3.18, 7.349, 6.357], [7.945, 1.006, 4.776], [8.633, 10.56, 0.842], [6.027, 5.52, 2.004], [0.538, 0.607, 4.004], [5.569, 7.3, 10.966], [1.699, 9.153, 3.898], [9.618, 9.473, 7.326], [10.993, 10.03, 10.269], [6.377, 3.545, 4.291], [10.463, 7.722, 1.016], [8.672, 8.345, 10.162], [8.634, 9.698, 4.488], [9.657, 2.311, 10.495], [1.165, 1.205, 7.858], [7.894, 0.849, 7.655], [4.027, 5.211, 4.464], [4.896, 1.143, 3.732], [6.277, 10.716, 5.611], [0.243, 4.067, 10.06], [6.336, 7.603, 4.989], [10.327, 1.982, 1.743], [10.116, 6.407, 8.433], [4.782, 10.674, 8.095], [3.867, 5.084, 9.769], [1.622, 5.59, 7.692], [9.995, 2.863, 7.709], [1.439, 6.725, 10.452], [1.7, 3.414, 1.174], [5.782, 2.135, 1.272], [4.72, 9.69, 3.638], [6.727, 5.202, 10.222], [9.605, 3.396, 4.795], [6.3, 0.29, 10.221], [0.445, 7.714, 6.604], [7.48, 3.69, 7.236], [7.093, 2.679, 9.886], [2.912, 3.594, 6.755], [1.518, 5.285, 4.994], [0.344, 3.636, 3.418], [2.651, 2.555, 4.242], [1.954, 9.893, 6.996], [10.023, 0.651, 6.277], [4.545, 7.839, 8.7], [4.045, 3.763, 2.169], [2.623, 10.299, 9.508], [3.414, 0.558, 6.152], [4.869, 5.371, 7.306], [3.598, 1.654, 8.93], [1.722, 6.241, 2.269], [7.015, 9.248, 7.696], [11.154, 10.035, 1.729], [8.79, 6.98, 6.035], [1.006, 1.431, 10.827], [10.532, 4.555, 1.053], [7.115, 8.04, 2.443]], "Ta": [[2.78, 0.171, 7.992], [5.379, 6.104, 9.199], [3.103, 5.482, 6.082], [11.322, 2.821, 0.244], [6.051, 3.675, 2.486], [9.79, 9.309, 0.117]], "Zr": [[8.268, 10.643, 6.303], [9.653, 4.064, 2.829], [8.709, 7.84, 8.043], [0.721, 8.119, 2.493], [8.587, 7.671, 4.088], [8.617, 2.34, 6.118], [2.207, 4.372, 3.106]]}}, "run_times": ["melt and quench on the learned potential PET-MAD-S 1.6 (with VASP's single points, to correct its pressure), 6 runs (97 atoms): 6,474 to 9,717 s each on 4 vCPUs (AMD EPYC).", "r²SCAN+rVV10 relaxation in VASP, 6 runs (97 atoms): 416 to 3,097 s each on 16 vCPUs (AMD EPYC, Intel Xeon).", "r²SCAN response to a field in VASP, 3 runs (97 atoms): 1,937 to 8,242 s each on 16 vCPUs (AMD EPYC).", "r²SCAN response to a field in VASP (again, by damped steps, as the Born charges had missed their sum rule), 2 runs (97 atoms): 3,570 to 5,684 s each on 16 vCPUs (AMD EPYC).", "r²SCAN+rVV10 elastic constants in VASP, 6 runs (97 atoms): 880 to 1,597 s each on 16 vCPUs (AMD EPYC).", "HSE06 levels in VASP, 4 runs (97 atoms): 294 to 381 s each on 16 vCPUs (AMD EPYC).", "r²SCAN optical spectrum in VASP, 4 runs (97 atoms): 549 to 1,015 s each on 16 vCPUs (AMD EPYC).", "r²SCAN response to a field in VASP (again, by damped steps, as the Born charges had missed their sum rule), with no result: 6,124 s on 16 vCPUs (AMD EPYC).", "r²SCAN response to a field in VASP, with no result: 9,986 s on 16 vCPUs (AMD EPYC)."]}